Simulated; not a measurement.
{"formula": "Li2BaSiSe4", "space_group": "I-42m", "property": "band gap", "method": {"name": "HSE06, without phonons or spin–orbit coupling, but for the values that name the coupling", "program": "dft", "known_error": "In our tests on 150 semiconductors to which it gave 1 to 4 eV, HSE06 missed the measured gap by 0.3 eV on average, and was up to about 1 eV too narrow in ionic ones."}, "notes": ["Coordinates of k are in the reciprocal axes of the conventional cell."], "structure": {"cell": {"a": 6.92, "c": 8.296}, "sites": [["Li", "4d", 0, 0.5, 0.25], ["Ba", "2a", 0, 0, 0], ["Si", "2b", 0, 0, 0.5], ["Se", "8i", 0.1905, 0.1905, 0.3426]], "relaxed_in": "r²SCAN+rVV10", "starting_structure": "a calculated one, made by putting other elements into a structure from the Materials Project or the Crystallography Open Database and relaxing it with the learned potential PET-OMat"}, "values": {"band_gap_eV": 2.81, "gap_type": "direct", "valence_top_at": "zone-boundary point k = (0, 0, 1)", "conduction_bottom_at": "zone-boundary point k = (0, 0, 1)", "least_direct_gap_eV": 2.81, "band_gap_with_spin_orbit_eV": 2.8}, "measured": ["Measured: band gap 2.47 eV (tetragonal)."], "ground_state": {"method": "r²SCAN+rVV10", "program": "dft", "energy_above_hull_meV_per_atom": 0, "band_gap_eV": 2.32, "magnetic_order": "none"}, "notes_on_the_results": {"notes": ["The gap with spin–orbit coupling is HSE06's, less the 0.01 eV that the coupling takes from the gap in r²SCAN on this structure."]}, "run_times": {"this_property": ["HSE06 single point with band energies (8 atoms, 75 k-points, bands at 4 k-points): 36 s on 16 vCPUs (AMD EPYC).", "r²SCAN single point, 2 runs (8 atoms): 4 s (75 k-points) and 7 s (192 k-points) on 4 vCPUs (AMD EPYC).", "r²SCAN single point with band energies, 2 runs (8 atoms, 75 k-points): 5 s (bands at 10 k-points) and 10 s (bands at 59 k-points) on 4 vCPUs (AMD EPYC).", "r²SCAN+SOC single point with band energies (8 atoms, 75 k-points, with a search for the band edges over many further k-points): 17 s on 16 vCPUs (AMD EPYC).", "Together these used 16 vCPU-minutes.", "Of these, the runs added for a study of the band edges with spin–orbit coupling (methods run: r²SCAN, r²SCAN+SOC) used 6.3 vCPU-minutes.", "A calculation may also rest on runs that weren't added for it."]}}